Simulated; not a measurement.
{"formula": "Hf2Ti4Au3C3", "space_group": "C2/c", "property": "electric field gradients and quadrupole couplings", "method": {"name": "r²SCAN", "program": "dft", "known_error": "These runs use's own PAW data, which differ from the ground state's."}, "notes": ["The gradients are for atoms at rest. Vzz is the tensor's principal value of largest size. A coupling is the size of eQVzz/h, for the isotope's tabulated quadrupole moment Q (Stone, IAEA, INDC(NDS)-0833, 2021). A site's number counts its element's sites in the structure's order.", "Spin–orbit coupling is left out, which can move the gradients at and beside Hf and Au. In our tests it moved some heavy elements' by next to nothing, and Bi's in Bi₂Se₃ by over half."], "values": {"sites": {"Hf": {"Vzz_1e21_V_per_m2": 6.16, "asymmetry": 0.19, "isotope": "177Hf", "quadrupole_coupling_size_MHz": 502, "highest_NQR_line_MHz": 107}, "Ti1": {"Vzz_1e21_V_per_m2": 0.92, "asymmetry": 0.11, "isotope": "49Ti", "quadrupole_coupling_size_MHz": 5.47, "highest_NQR_line_MHz": 1.17}, "Ti2": {"Vzz_1e21_V_per_m2": 0.93, "asymmetry": 0.25, "isotope": "49Ti", "quadrupole_coupling_size_MHz": 5.57, "highest_NQR_line_MHz": 1.19}, "Au1": {"Vzz_1e21_V_per_m2": -18.7, "asymmetry": 0.34, "Vzz_axis": "at 35° to its shortest bond (to Ti)", "isotope": "197Au", "quadrupole_coupling_size_MHz": 247, "highest_NQR_line_MHz": 126}, "Au2": {"Vzz_1e21_V_per_m2": -21.3, "asymmetry": 0.26, "Vzz_axis": "at 36° to its shortest bond (to Ti)", "isotope": "197Au", "quadrupole_coupling_size_MHz": 282, "highest_NQR_line_MHz": 142}, "C1": {"Vzz_1e21_V_per_m2": 0.56, "asymmetry": 0.03}, "C2": {"Vzz_1e21_V_per_m2": -0.32, "asymmetry": 0.61}}}, "structure": {"cell": {"a": 9.443, "b": 5.45, "c": 13.954, "beta": 103.1}, "sites": [["Hf", "8f", 0.0473, 0.082, 0.8967], ["Ti", "8f", 0.1105, 0.4133, 0.0807], ["Ti", "8f", 0.225, 0.4179, 0.4193], ["Au", "4e", 0, 0.5098, 0.25], ["Au", "8f", 0.2032, 0.1195, 0.2496], ["C", "4c", 0.25, 0.25, 0], ["C", "8f", 0.0837, 0.2513, 0.4999]], "relaxed_in": "r²SCAN", "starting_structure": "a calculated one from the Open Quantum Materials Database"}, "ground_state": {"method": "r²SCAN", "program": "dft", "energy_above_hull_meV_per_atom": 34, "magnetic_order": "none"}, "notes_on_the_results": {"notes": ["By Löwdin's projections in the DFT code, Au1's d orbitals hold 9.58 electrons, and dxy + dx²−y² − (dxz + dyz)/2 − dz² is +0.06, with z along the axis of Vzz; Au2's d orbitals hold 9.58 electrons, and dxy + dx²−y² − (dxz + dyz)/2 − dz² is +0.06, with z along the axis of Vzz. These counts move charge from anions to cations, so they compare only between sites with like neighbours, and to about 0.03 electron. A positive imbalance makes Vzz more positive, but uneven p orbitals, which aren't counted, often outweigh it.", "The gradient at Au1 and Au2 is less sure than the known error says. Those of linear gold(I) were 11 to 38% too small, and those of square-planar gold(III) up to 1.9 mm/s off, most of all where the measured one is near zero.", "At Hf, Ti1, Ti2, C1 and C2, a coarser mesh of k-points may change the gradient by up to a quarter, or by 0.04 × 10²¹ V/m² where it is small."]}, "run_times": {"this_property": ["r²SCAN single point with electric field gradients (24 atoms, 576 k-points): 84 s on 16 vCPUs (Intel Xeon).", "r²SCAN single point with electric field gradients on a coarser k-mesh as a check (24 atoms, 288 k-points): 64 s on 16 vCPUs (Intel Xeon).", "r²SCAN single point (24 atoms, 288 k-points): 66 s on 16 vCPUs (Intel Xeon).", "Together these used 57 vCPU-minutes."]}}